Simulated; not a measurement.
{"formula": "EuFe2As2", "space_group": "I4/mmm", "property": "optical response and colour of a metal", "method": {"name": "r²SCAN", "program": "dft", "known_error": "In our tests on 21 metals, its reflectance near 633 nm missed the measured one by 4 percentage points in the median, but by 19 to 28 in copper, TiN and AuAl₂, and in an earlier test by 38 in VN."}, "notes": ["The spectrum is that of independent particles, without local fields or spin–orbit coupling. The free electrons' damping isn't calculated, but taken as 0.1 eV. The transitions between bands are smeared by 0.1 eV, and their lifetimes, which would smooth peaks and dips, are left out.", "A reflectance is a flat surface's at normal incidence, and the colour is that of its mirror reflection in daylight. They and ε are means over polarisations. The film is free-standing and has that mean ε, and the sunlight is AM1.5G. The sphere is far smaller than the wavelength, and a value for a range is a mean over photon energy.", "The remaining notes are on the crystal's structure and ground state.", "r²SCAN can make the volume of a compound of divalent Eu 5% too small.", "r²SCAN puts europium's filled 4f states too high, which often closes a gap.", "In square sheets of Fe in tetrahedra, r²SCAN gives moments that are too large, and often a gap. Real crystals with such sheets are mostly metals, with smaller moments or, as in FeSe and LiFeAs, no magnetic order.", "r²SCAN can give a metal moments that are too large, or that the real one lacks, and can choose the wrong order."], "caution": "Some of these results are doubtful; see the notes after them.", "values": {"unscreened_plasma_energy_of_free_electrons_eV": null, "polarisation_of_plasmon_and_onset": "none, as they are those of the mean ε", "lowest_plasmon_eV": null, "interband_onset_eV": null, "reflectance_percent": {"450 nm": 43, "550 nm": 45, "633 nm": 48, "650 nm": 47}, "permittivity_at_633_nm": {"ε1": 6.3, "ε2": 19}, "interband_ε2": {"0.5 eV": 23, "0.75 eV": 19, "1 eV": 13, "1.25 eV": 16, "1.5 eV": 24, "2 eV": 19, "3 eV": 9.8, "5 eV": 9.2}, "colour_CIELAB": {"L*": 74, "a*": 2, "b*": 3, "C*": 4}, "sunlight_absorbed_by_an_opaque_piece_percent": 53, "daylight_through_a_10_nm_film_percent": 29, "width_of_hyperbolic_range_eV": null, "absorption_of_a_small_sphere_in_water_um2_per_um3": {"400 to 700 nm": 16, "700 to 1350 nm": 4.1}, "mean_interband_ε2_from_800_to_2500_nm": 18}, "structure": {"cell": {"a": 3.932, "c": 12.344}, "sites": [["Eu", "2a", 0, 0, 0], ["Fe", "4d", 0, 0.5, 0.25], ["As", "4e", 0, 0, 0.3648]], "relaxed_in": "r²SCAN", "starting_structure": "a measured one from the Crystallography Open Database"}, "ground_state": {"method": "r²SCAN", "program": "dft", "energy_above_hull_meV_per_atom": 0, "magnetic_order": "antiferromagnetic"}, "notes_on_the_results": {"notes": ["In this method it is a semimetal, whose few free carriers depend on how the Fermi level is smeared. Their plasma energy comes out about 1.4 eV (1.3 across c and 1.5 along c), which is too rough to count as a value, and the plasmon gets none either.", "Up to 8 eV, the mean ε₂ of the transitions between bands has local peaks of 24 at 1.6 eV and 9.2 at 5.0 eV. It is already over 1 at 0.3 eV, the lowest energy that is looked at, so no onset is given.", "At 633 nm, depending on the polarisation, the reflectance runs from 47 to 51%, a contrast of 4 points.", "The absorption of a small sphere of it in water has no strong, clear peak between 0.5 and 5 eV, but rises to 42 μm² per μm³ by 5 eV. The sphere's plasmon needs ε₁ near −3.5 and a small ε₂.", "From 5.12 eV to 7.30 eV, ε₁ is negative for one polarisation and positive for another, and that is the widest of several such stretches. But to count as hyperbolic it has to be larger in size than ε₂ in both, and no such range is 0.05 eV wide. Within that stretch it comes nearest at 6.00 eV, where ε is 0.93 + 6.8i across c and −1.8 + 6.1i along c.", "These are the figures of the magnetic order that is given, and can change much with that order. The plasma energy and colour can be far off if the moments are false. Its magnetic order, with its orbitals, has less symmetry than the structure, and so adds to any difference between polarisations. Domains, or warmth, would average that part out. r²SCAN misplaces the f levels of Eu, so the transitions from or to them are unreliable.", "The order of its spins splits polarisations that the structure makes alike, so its contrast between polarisations and any hyperbolic range may owe something to that order, and aren't given as values.", "The remaining notes are on the crystal's structure and ground state.", "In its magnetic order, a distortion strains the crystal by up to 2.0%, which is averaged out in the structure that is given."]}, "run_times": {"this_property": ["r²SCAN single point with independent-particle optics (10 atoms, 512 k-points, 100 empty bands, spin-polarised): 2.0 h on 16 vCPUs (AMD EPYC)."]}}